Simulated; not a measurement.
{"formula": "BiRhO3", "space_group": "C2/m", "property": "relaxed structure and formation energy", "method": {"name": "r²SCAN", "program": "dft", "known_error": "On oxides and halides in our tests, it missed measured formation enthalpies by 0.07 eV per atom and volumes by 1% on average. Its competing phases and elements may have used any of our builds. Put on one zero, their energies agreed within 0.13 meV per atom in nine of ten, but about one magnetic run in fifty ended in another state."}, "notes": ["A learned potential took the relaxation's first steps, and DFT finished it. No distortion of lower symmetry was looked for, except any that an order of spins or orbitals brings, so the crystal may be unstable against one.", "The values with spin–orbit coupling rest on a further run, with no atom moved. All the others leave it out. In our tests on four compounds of Pb, formation energies lay 0.12 eV per atom below measured enthalpies on average without the coupling, and 0.03 below with it.", "The hull is built from a list of measured and predicted phases of these elements, in the same method. Most of those were relaxed by a learned potential and then loosely by DFT, which in a few left the potential's cell as it was.", "In our tests the cohesive energies of 22 transition metals missed by 0.4 eV per atom on average, and a compound carries its elements' errors in proportion.", "Without spin–orbit coupling, which lowers free atoms of Tl, Pb, Bi and Po, the cohesive energy is too high.", "A label such as O1 counts that element's sites, in the structure's order.", "The formation energy is relative to rhombohedral Bi, fcc Rh and O₂ molecules."], "caution": "Some of these results are doubtful; see the notes after them.", "structure": {"cell": {"a": 10.125, "b": 4.041, "c": 6.602, "beta": 102.3}, "sites": [["Bi", "4i", 0.1123, 0, 0.3421], ["Rh", "4i", 0.3644, 0, 0.0849], ["O", "4i", 0.1583, 0, 0.9792], ["O", "4i", 0.3221, 0, 0.3766], ["O", "4i", 0.4259, 0, 0.8163]], "relaxed_in": "r²SCAN", "before_relaxation": {"source": "a calculated one from the Alexandria database", "space_group": "C2/m", "cell": {"a": 10.39, "b": 4.077, "c": 6.611, "beta": 101.82}, "sites": [["Bi", "4i", 0.1139, 0, 0.3459], ["Rh", "4i", 0.3648, 0, 0.0858], ["O", "4i", 0.1611, 0, 0.9832], ["O", "4i", 0.3229, 0, 0.38], ["O", "4i", 0.4289, 0, 0.816]]}}, "values": {"formation_energy_eV_per_atom": -1.056, "energy_above_hull_meV_per_atom": 42, "cohesive_energy_eV_per_atom": 4.31, "band_gap_eV": 0.47, "gap_is_direct": false, "least_direct_gap_eV": 0.95, "density_g_per_cm3": 9.06, "volume_Å3_per_atom": 13.2, "magnetic_order": "none", "formation_energy_with_spin_orbit_eV_per_atom": -0.98, "band_gap_with_spin_orbit_eV": 0.47, "least_direct_gap_with_spin_orbit_eV": 0.95, "dimensions_of_bonding": 3, "is_polar": false, "nearest_neighbours_Å": {"Rh–O": 2.0, "Bi–O": 2.09}, "neighbours": {"Bi": "6 O at 2.09 to 2.73 Å, 3 Rh (1 at 3.35 and 2 at 3.38 Å) and 1 Bi at 3.40 Å [1 more O at 3.09 Å]", "Rh": "6 O at 2.00 to 2.08 Å [RhO₆ octahedron, angles 78 to 101°]", "O1": "3 Rh (1 at 2.06 and 2 at 2.07 Å) and 1 Bi at 2.54 Å", "O2": "1 Rh at 2.06 Å and 3 Bi (1 at 2.09 and 2 at 2.73 Å)", "O3": "2 Rh at 2.00 and 2.08 Å and 2 Bi at 2.27 Å"}, "shortest_distances_of_other_pairs_Å": {"Rh–Rh": 3.1}, "lowest_mixture_of_other_formulas": [{"formula": "Bi12Rh12O41", "space_group": "Imm2", "share_of_atoms": 0.848, "formation_energy_eV_per_atom": -1.131, "structure_is_from": "the Materials Project"}, {"formula": "Bi2O3", "space_group": "P2_1/c", "share_of_atoms": 0.109, "formation_energy_eV_per_atom": -1.284, "structure_is_from": "the Materials Project"}, {"formula": "Rh", "share_of_atoms": 0.043}], "energy_above_that_mixture_meV_per_atom": 42}, "measured": ["Measured on BiRhO3 (Pnma): band gap 1.3 eV (powder, diffuse reflectance)."], "notes_on_the_results": {"notes": ["With a gap as narrow as this crystal's, r²SCAN can put the wrong valley lowest, as it does in Ge.", "Through its 6 O, Bi shares edges with 4 Bi and 3 Rh, and corners with 4 Rh. Through its 6 O, Rh shares edges with 3 Bi and 3 Rh, and corners with 4 Bi and 2 Rh (Rh–O–Rh 156°).", "Another structure of this formula, one built by analogy with a form of CaRhO₃, in space group Cmcm, lies 42 meV per atom below the crystal. That structure has a formation energy of −1.098 eV per atom and 12.2 Å³ per atom, and is listed with 10 atoms in its primitive cell. On its own mesh of k-points, that structure's gap is 0.8 eV in r²SCAN (a full calculation, which looks between those k-points, may find it up to 1 eV narrower, or closed).", "Another structure of this formula, one from the Materials Project in space group Pnma, lies 17 meV per atom below the crystal.", "No moments survive from a start with parallel spins.", "The band gap is indirect, from the zone-boundary point k = (0.5, 0.5, −0.5) to a point near k = (0.85, 0, −0.3). The least direct gap lies at a point near k = (0.61, 0, −0.17). Here k is in the reciprocal axes of the conventional cell.", "In r²SCAN, a gap as narrow as this crystal's is often half the real one, or less."]}, "run_times": {"relaxation_and_ground_state": ["The learned potential PET-MAD, first guess at the structure, which DFT may not use (10 atoms): 13 s on 4 vCPUs (AMD EPYC).", "r²SCAN single point, 4 runs (10 atoms): from 9 s (100 k-points) to 18 s (300 k-points) on 4 vCPUs (Intel Xeon), summing to 53 s.", "r²SCAN relaxation (10 atoms, 162 k-points, 9 steps): 6 s on 16 vCPUs (AMD EPYC).", "r²SCAN single point with band energies (10 atoms, 192 k-points, bands at 283 k-points): 11 s on 16 vCPUs (Intel Xeon).", "r²SCAN single point with band energies, 2 runs (10 atoms, 192 k-points): 11 s (bands at 30 k-points) and 12 s (bands at 52 k-points) on 4 vCPUs (Intel Xeon).", "r²SCAN+SOC single point with band energies (10 atoms, 100 k-points, bands at 13 k-points): 10 s on 16 vCPUs (Intel Xeon).", "Together these used 13 vCPU-minutes."]}}